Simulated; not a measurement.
{"formula": "Ba4B11O20F", "space_group": "Cmc2_1", "property": "orbital make-up of the electronic states", "method": {"name": "r²SCAN, with Löwdin's projections of the states", "program": "our DFT code", "known_error": "In our tests on 61 crystals, our DFT code and VASP agreed within 0.05 eV on a centre and 1 point on a share nine times in ten, but another choice of orbitals often changes a share by 10 to 60% of itself, and typically moves a centre by 0.1 eV, or by 0.3 for an early metal's d and 0.7 for a metal's p."}, "notes": ["Our DFT code projects the states on free atoms' orbitals, made orthogonal by Löwdin's method, and our own script averages over energy, so counts and shares are approximate.", "A shell's centre is the mean energy of the middle 80% of its filled states, over all its element's atoms, and its marks are the means around their 10% and 90% points. Its count includes its share of the bonds, so a formally empty shell has one too.", "What a shell has below the lowest energy that is counted, as in the 2s bands of N, O and F, is left out, so its count can be short.", "Energies are from the valence-band top, and states are counted down to −12 eV, or −17 for Ba 5p. A shell may have gaps between its marks, so its centre is a mean and needn't be a level. Weight in a distant band can pull a mark far out, and the centre too.", "The shares of the highest filled and the lowest empty state are means over any states that are degenerate with them. Those within 0.3 eV can differ, since a flatter band nearby can outweigh that state.", "The empty d shell of Ba is projected on for the shares, and not for the counts.", "The d shell of Ba is wide enough to take in part of the neighbours' states, so its weight in the filled states can be too high.", "These states are calculated without spin–orbit coupling, which would split Ba 5p.", "The remaining notes are on the crystal's structure and ground state.", "The gap in r²SCAN is typically 20 to 30% too narrow, by our tests."], "caution": "Some of these results are doubtful; see the notes after them.", "values": {"filled_shells": {"Ba 5p": {"electrons_per_atom": 5.9, "centre_eV": -10.52, "lower_mark_eV": -10.8, "upper_mark_eV": -9.4}, "B 2p": {"electrons_per_atom": 1.1, "centre_eV": -5.18, "lower_mark_eV": -7.7, "upper_mark_eV": -2.5}, "O 2p": {"electrons_per_atom": 5.0, "centre_eV": -3.03, "lower_mark_eV": -7.3, "upper_mark_eV": -0.6}, "F 2p": {"electrons_per_atom": 5.8, "centre_eV": -2.59, "lower_mark_eV": -3.1, "upper_mark_eV": -2.2}}, "shares_within_0.3_eV_of_the_valence_band_top_percent": {"O 2p": 94, "Ba 5d": 2, "B 2p": 1, "the rest": 2}, "shares_within_0.3_eV_of_the_conduction_band_bottom_percent": {"Ba 5d": 23, "O 2p": 5, "B 2p": 4, "the rest": 68}, "shares_of_the_highest_filled_state_percent": {"O 2p": 95, "Ba 5d": 2, "B 2p": 1, "the rest": 2}, "shares_of_the_lowest_empty_state_percent": {"Ba 5d": 18, "O 2p": 3, "B 2p": 2, "the rest": 77}}, "structure": {"cell": {"a": 18.841, "b": 10.727, "c": 8.648}, "sites": [["Ba", "4a", 0, 0.0845, 0], ["Ba", "4a", 0, 0.3283, 0.3689], ["Ba", "8b", 0.1728, 0.2519, 0.7037], ["B", "4a", 0, 0.3279, 0.7795], ["B", "8b", 0.0652, 0.4167, 0.0112], ["B", "8b", 0.148, 0.2536, 0.1033], ["B", "8b", 0.1627, 0.0993, 0.3143], ["B", "8b", 0.1798, 0.032, 0.0493], ["B", "8b", 0.19, 0.4671, 0.0295], ["O", "4a", 0, 0.2421, 0.6663], ["O", "4a", 0, 0.4761, 0.0544], ["O", "8b", 0.063, 0.369, 0.8481], ["O", "8b", 0.08, 0.3129, 0.1144], ["O", "8b", 0.1224, 0.4878, 0.5188], ["O", "8b", 0.1425, 0.1435, 0.0029], ["O", "8b", 0.1535, 0.0794, 0.4688], ["O", "8b", 0.1652, 0.0014, 0.214], ["O", "8b", 0.1713, 0.2185, 0.262], ["O", "8b", 0.203, 0.3409, 0.0395], ["O", "8b", 0.2434, 0.4471, 0.5291], ["F", "4a", 0, 0.0888, 0.2957]], "relaxed_in": "r²SCAN", "starting_structure": "a measured one from the Crystallography Open Database"}, "ground_state": {"method": "r²SCAN", "program": "our DFT code", "energy_above_hull_meV_per_atom": 0, "magnetic_order": "none"}, "notes_on_the_results": {"notes": ["The highest energy at which Ba 5p holds most of the states is −10.03 eV, and the next band begins 1.00 eV above that.", "The rest of the states lies in shells that aren't named, such as most elements' outer s, or in no orbital, as between the atoms. At the conduction-band bottom it is so large that the named shells are a poor description. Most metals' empty p shells aren't projected on, so their neighbours' counts and shares take in part of that weight."]}, "run_times": {"this_property": ["Our DFT code, r²SCAN single point with density of states, 2 runs (72 atoms, 3×3×3 k-mesh, 252-point k-mesh for the density of states): 5.7 to 7.1 min each on 16 vCPUs.", "Of these, the runs added for the analysis of the shells (methods run: r²SCAN) used 91 vCPU-minutes.", "Of these, the runs added for the analysis of the band edges (methods run: r²SCAN) used 1.9 vCPU-hours.", "A calculation may also rest on runs that weren't added for it."]}}